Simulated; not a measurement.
{"formula": "Sr2MnF6", "space_group": "P4_2/mnm", "property": "magnetic ground state among collinear orders", "method": {"name": "r²SCAN+U (U = 1.7 eV on Mn)", "program": "dft", "known_error": "On oxides and halides with a U in our tests, it told rightly whether a magnet has a net moment or is an antiferromagnet in 158 of 184, missed measured ordered moments by 0.3 μB on average, and gave an order to 10 of 11 that really have none. Its competing phases and elements may have used any of our builds. Put on one zero, their energies agreed within 0.13 meV per atom in nine of ten, but about one magnetic run in fifty ended in another state."}, "notes": ["The moments are spins alone, and a site's is that within a sphere whose radius is about 0.4 of its atom's shortest bond.", "In our tests on five chlorides and bromides, the gap in r²SCAN with a U was up to 1.5 eV too narrow. We have tested no fluoride, whose gap may be several eV too narrow."], "caution": "Some of these results are doubtful; see the notes after them.", "values": {"magnetic_order": "ferromagnetic", "kind_of_order_is_decided_in_this_method": false, "net_moment_μB_per_formula_unit": 5.0, "magnetisation_T": 0.38, "site_moments_μB": {"Mn": 4.29}}, "structure": {"cell": {"a": 5.299, "c": 10.972}, "sites": [["Sr", "4e", 0, 0, 0.3345], ["Mn", "2a", 0, 0, 0], ["F", "4f", 0.2849, 0.2849, 0], ["F", "8j", 0.318, 0.318, 0.3485]], "relaxed_in": "r²SCAN+U (U = 1.7 eV on Mn)", "starting_structure": "a calculated one from the Alexandria database"}, "ground_state": {"method": "r²SCAN+U", "program": "dft", "energy_above_hull_meV_per_atom": 104}, "notes_on_the_results": {"notes": ["The lowest orders that were compared lie within 1 meV per magnetic atom of each other, so in this method the crystal would order only below about 10 K, if at all, unless other pairs of spins couple more strongly.", "The magnetic order is undecided, since the lowest states are too close to rank with confidence. One of them has opposed spins and no net moment, and the values are for another.", "This is the lowest state found from five collinear starts. With the full k-points, and relaxed only where that promised a gain, the best other state, in which the share of Mn–Mn pairs that are opposed is half at 5.30 Å and half at 6.64 Å, lies within 0.1 meV per Mn of it. The gap depends on the order: in r²SCAN+U and on the same k-points, another state, with opposed spins and no net moment, has a gap that is 0.18 eV wider."]}}